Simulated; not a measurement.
{"material": "AgMg(110) on NiSi₂(111) (fluorite structure)", "family": "metal films on silicides and a germanide", "design": {"metal": "AgMg(110)", "substrate": "NiSi2(111)"}, "interface": "AgMg(110) on NiSi₂(111) (fluorite structure)", "metal_structure": "caesium chloride", "model": "A clean film on a clean face, at 0 K. It is strained to a common cell with at least six of its atoms to a layer, and never to a smaller one or a multiple of that, even where the two lattices match, so it usually meets the face at many different sites. The work of adhesion is the work to part them, or twice the metal's surface energy if that is less. The contact angle follows from it by the Young–Dupré equation.", "method": "r²SCAN+rVV10 with PAW at 450 eV, in the DFT code. The learned potential PET-MAD searched for the face's reconstruction and the film's placing, and DFT relaxed the lowest that it found, with the ceramic's lower half held and the film's outer layers rigid. There is no dipole correction. Each material's crystal and surface energy, and an insulator's band edges, were calculated once beforehand, and aren't among this design's timed runs.", "check_against_measurements": {"summary": "No measurement of wetting was found for these crystals, so the values are unchecked. On insulating oxides and halides, the same method's changes were 0.73 J/m² off, against 0.84 for predicting none.", "properties": {}}, "warnings": ["The film is perfectly ordered, and none of its elements is let gather at a face. Its contact angle is only formal."], "work_of_adhesion_J_per_m2": 2.01, "work_to_part_J_per_m2": 2.01, "work_to_part_before_sides_relax_J_per_m2": 2.11, "work_to_part_by_PET_MAD_J_per_m2": 1.83, "given_back_as_sides_relax_J_per_m2": {"film": 0.07, "ceramic": 0.04}, "contact_angle_degrees": 33, "metal_surface_energy_J_per_m2": 1.09, "ceramic_surface_energy_mean_of_both_faces_J_per_m2": 1.33, "first_layer_above_highest_ceramic_atom_angstrom": 2.15, "first_layer_to_nearest_ceramic_atom": {"Ag–Si": {"least_angstrom": 2.46, "mean_angstrom": 2.56, "film_atoms": 4, "film_atoms_near_the_least": 4, "near_means_within_angstrom": 0.35}, "Ag–Ni": {"least_angstrom": 2.92, "mean_angstrom": 3.41, "film_atoms": 4, "film_atoms_near_the_least": 1, "near_means_within_angstrom": 0.35}, "Mg–Si": {"least_angstrom": 2.71, "mean_angstrom": 2.73, "film_atoms": 4, "film_atoms_near_the_least": 4, "near_means_within_angstrom": 0.35}, "Mg–Ni": {"least_angstrom": 2.86, "mean_angstrom": 3.01, "film_atoms": 4, "film_atoms_near_the_least": 4, "near_means_within_angstrom": 0.35}}, "in_the_top_angstrom_of_a_cell_of_the_bare_face": "1 Si and 1 Ni", "area_angstrom2": 62.6, "film_principal_strains": [0.0221, 0.0014], "angle_as_laid_between_film_shortest_in_plane_bond_and_face_shortest_repeat_degrees": 25.3, "k_mesh": [4, 3, 1], "crystals": ["NiSi₂ is indexed in Fm-3m, with a = 5.376 Å, as DFT relaxed it. It started from the Crystallography Open Database's entry 1537763, which PET-MAD relaxed first.", "AgMg is indexed in Pm-3m, with a = 3.288 Å, as DFT relaxed it. It started from the Crystallography Open Database's entry 1509456, which PET-MAD relaxed first."], "structure_relaxed_by_PET_MAD": {"cell_angstrom": [[5.702, 3.292, 0.0], [-7.603, 6.584, 0.0], [0.0, 0.0, 27.779]], "elements": ["Si", "Si", "Si", "Si", "Si", "Ni", "Ni", "Ni", "Ni", "Ni", "Si", "Si", "Si", "Si", "Si", "Si", "Si", "Si", "Si", "Si", "Ni", "Ni", "Ni", "Ni", "Ni", "Si", "Si", "Si", "Si", "Si", "Si", "Si", "Si", "Si", "Si", "Ni", "Ni", "Ni", "Ni", "Ni", "Si", "Si", "Si", "Si", "Si", "Mg", "Mg", "Mg", "Mg", "Ag", "Ag", "Ag", "Ag", "Mg", "Mg", "Mg", "Mg", "Ag", "Ag", "Ag", "Ag", "Mg", "Mg", "Mg", "Mg", "Ag", "Ag", "Ag", "Ag", "Mg", "Mg", "Mg", "Mg", "Ag", "Ag", "Ag", "Ag"], "positions_angstrom": [[-5.712, 5.482, 5.5], [1.891, 5.482, 5.5], [-1.911, 5.482, 5.5], [3.792, 2.19, 5.5], [-0.01, 2.19, 5.5], [-1.907, 7.679, 6.205], [-0.006, 4.387, 6.205], [-3.808, 4.387, 6.205], [1.894, 1.094, 6.205], [3.795, 4.387, 6.205], [-3.808, 6.582, 6.907], [-1.907, 3.289, 6.907], [-0.006, 6.582, 6.907], [5.696, 3.289, 6.907], [1.895, 3.289, 6.907], [-1.903, 7.68, 8.491], [-0.002, 4.388, 8.491], [-3.804, 4.388, 8.491], [-5.705, 7.68, 8.491], [3.799, 4.388, 8.491], [-3.802, 6.584, 9.264], [-1.901, 3.292, 9.264], [0.0, 6.584, 9.264], [0.0, 0.0, 9.264], [1.901, 3.292, 9.264], [-5.702, 5.483, 10.034], [1.898, 5.484, 10.001], [-1.903, 5.489, 10.01], [-3.804, 8.78, 10.032], [0.002, 2.191, 10.009], [-3.813, 6.598, 11.633], [-1.892, 3.292, 11.601], [-0.009, 6.571, 11.625], [5.714, 3.267, 11.634], [1.889, 3.284, 11.624], [-5.688, 5.46, 12.354], [1.89, 5.476, 12.28], [-1.916, 5.489, 12.3], [3.79, 2.213, 12.349], [-0.0, 2.173, 12.3], [-1.914, 7.668, 13.148], [-0.023, 4.372, 13.166], [-3.761, 4.352, 13.078], [1.888, 1.088, 13.144], [3.794, 4.434, 13.075], [-2.103, 11.58, 15.107], [-4.312, 15.408, 15.11], [0.794, 12.909, 15.161], [-1.717, 17.247, 15.16], [0.426, 10.15, 15.494], [-1.776, 14.318, 15.637], [3.321, 11.722, 15.508], [-5.02, 12.449, 15.043], [-0.942, 9.306, 17.72], [-3.389, 13.386, 17.616], [1.897, 10.962, 17.72], [-0.379, 15.126, 17.733], [-0.742, 12.239, 17.541], [-3.059, 16.25, 17.547], [2.204, 13.801, 17.459], [-5.935, 14.728, 17.462], [-2.134, 11.392, 19.954], [-4.51, 15.507, 19.954], [0.717, 13.038, 19.954], [-1.659, 17.153, 19.954], [0.48, 10.157, 19.954], [-1.896, 14.272, 19.954], [3.331, 11.803, 19.954], [-4.748, 12.626, 19.954], [-0.946, 9.334, 22.279], [-3.322, 13.449, 22.279], [1.905, 10.98, 22.279], [-0.471, 15.095, 22.279], [-0.708, 12.215, 22.279], [-3.084, 16.33, 22.279], [2.143, 13.861, 22.279], [-5.936, 14.684, 22.279]]}, "structure_relaxed_by_DFT": {"cell_angstrom": [[5.702, 3.292, 0.0], [-7.603, 6.584, 0.0], [0.0, 0.0, 27.779]], "elements": ["Si", "Si", "Si", "Si", "Si", "Ni", "Ni", "Ni", "Ni", "Ni", "Si", "Si", "Si", "Si", "Si", "Si", "Si", "Si", "Si", "Si", "Ni", "Ni", "Ni", "Ni", "Ni", "Si", "Si", "Si", "Si", "Si", "Si", "Si", "Si", "Si", "Si", "Ni", "Ni", "Ni", "Ni", "Ni", "Si", "Si", "Si", "Si", "Si", "Mg", "Mg", "Mg", "Mg", "Ag", "Ag", "Ag", "Ag", "Mg", "Mg", "Mg", "Mg", "Ag", "Ag", "Ag", "Ag", "Mg", "Mg", "Mg", "Mg", "Ag", "Ag", "Ag", "Ag", "Mg", "Mg", "Mg", "Mg", "Ag", "Ag", "Ag", "Ag"], "positions_angstrom": [[-5.712, 5.482, 5.5], [1.891, 5.482, 5.5], [-1.911, 5.482, 5.5], [3.792, 2.19, 5.5], [-0.01, 2.19, 5.5], [-1.907, 7.679, 6.205], [-0.006, 4.387, 6.205], [-3.808, 4.387, 6.205], [1.894, 1.094, 6.205], [3.795, 4.387, 6.205], [-3.808, 6.582, 6.907], [-1.907, 3.289, 6.907], [-0.006, 6.582, 6.907], [5.696, 3.289, 6.907], [1.895, 3.289, 6.907], [-1.903, 7.68, 8.491], [-0.002, 4.388, 8.491], [-3.804, 4.388, 8.491], [-5.705, 7.68, 8.491], [3.799, 4.388, 8.491], [-3.802, 6.584, 9.264], [-1.901, 3.292, 9.264], [0.0, 6.584, 9.264], [0.0, 0.0, 9.264], [1.901, 3.292, 9.264], [-5.701, 5.482, 10.051], [1.901, 5.484, 10.022], [-1.903, 5.485, 10.026], [-3.803, 8.779, 10.052], [-0.0, 2.19, 10.026], [-3.824, 6.606, 11.63], [-1.901, 3.298, 11.598], [-0.017, 6.57, 11.623], [5.704, 3.27, 11.628], [1.874, 3.295, 11.624], [-5.694, 5.461, 12.343], [1.893, 5.488, 12.292], [-1.925, 5.494, 12.296], [3.779, 2.221, 12.346], [-0.009, 2.175, 12.294], [-1.91, 7.672, 13.102], [-0.027, 4.375, 13.107], [-3.77, 4.367, 13.065], [1.884, 1.097, 13.102], [3.796, 4.434, 13.064], [-2.1, 11.533, 15.102], [-4.364, 15.454, 15.103], [0.757, 12.932, 15.158], [-1.716, 17.222, 15.166], [0.448, 10.133, 15.44], [-1.794, 14.325, 15.559], [3.312, 11.784, 15.438], [-4.962, 12.487, 15.08], [-0.948, 9.319, 17.658], [-3.398, 13.397, 17.555], [1.898, 10.976, 17.654], [-0.39, 15.138, 17.663], [-0.751, 12.266, 17.516], [-3.06, 16.254, 17.517], [2.195, 13.809, 17.455], [-5.943, 14.75, 17.459], [-2.123, 11.388, 19.895], [-4.499, 15.503, 19.895], [0.728, 13.034, 19.895], [-1.648, 17.149, 19.895], [0.491, 10.153, 19.895], [-1.885, 14.269, 19.895], [3.342, 11.8, 19.895], [-4.736, 12.622, 19.895], [-0.935, 9.33, 22.219], [-3.311, 13.446, 22.219], [1.916, 10.976, 22.219], [-0.46, 15.092, 22.219], [-0.697, 12.211, 22.219], [-3.073, 16.326, 22.219], [2.154, 13.857, 22.219], [-5.924, 14.68, 22.219]]}, "run_times": ["search of a film's placings with PET-MAD (77 atoms): 46 s on 16 vCPUs (AMD EPYC).", "r²SCAN+rVV10 relaxation of a slab, 5 runs (32 to 77 atoms): 30 to 141 s each on 16 vCPUs (AMD EPYC, Intel Xeon)."]}